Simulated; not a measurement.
{"property": "how strain changes a hop's barrier", "host": "orthorhombic Si2N2O", "formula": "Si2N2O", "defect": "an interstitial P", "symbol": "P_i", "method": "Plane-wave PAW DFT, in a supercell of 160 sites with one k-point away from Γ, Gaussian smearing of 0.01 eV and no symmetry, at 0 K and without vibrations, dispersion or spin–orbit coupling. The starts are the lowest form and the highest saddle of the lowest path for long-range travel that a search with elastic bands had found in r²SCAN, without strain and with an older build. r²SCAN relaxed the atoms to 0.005 eV/Å without strain, and to 0.01 at each strain of the series. The saddle, to twice those forces, came from a minimum-mode search that tested its curvature and order once but not its ends, and was mostly followed by relaxations across that mode and our own Newton steps along it. HSE06 and PBEsol each moved the atoms again, without strain. Each method has its own lattice and elastic constants, and its cutoff's middle is 570 eV in r²SCAN, 510 eV in HSE06 and 510 eV in PBEsol. Each relaxed cell was searched for lower electronic states. A strained one starts from the unstrained structure and magnetic order, so another form may come lower under strain. Dipoles come from the stress less the perfect supercell's, averaged over the defect's own symmetry. Charged formation energies have Kumagai and Oba's correction, with r²SCAN's static permittivity and its slope in the strain. Their dipoles take the band edge's own slope, in place of the program's estimated offset. A barrier is a plain difference of energies.", "known_error": "This kind missed its check against measurements. The main methods missed five measured migration volumes, all small, by 93% of their mean size on average. Only one was in a host with a gap, germanium, where r²SCAN has the right sign but over twice the size. No saddle's anisotropy was checked. A migration volume can depend on the supercell's size, mostly in oxides and Ge. In r²SCAN a larger supercell changed 13 of 77 migration volumes by over 10% and 0.5 Å³, with a median of 19% among those. Ten of them were among the 32 in oxides, and two among the five in Ge.", "definitions": "Strain and stress are positive in tension. The conventional cell's a lies along x and its b in the plane of x and y, and tensors are listed as xx, yy, zz, yz, xz and xy. The elastic dipole is minus the formation energy's slope in the strain, with the atoms' chemical potentials fixed. The relaxation volume is that energy's slope in the pressure, where 1 Å³ is 6.24 meV/GPa. It's the crystal's change of volume at a fixed number of sites. An atom's listed neighbours are only its nearest, and may leave out bonds that are over about a tenth longer. A charged defect's values depend on where its electrons go, and have the Fermi level tied to the valence band's top unless they name the conduction band. Where a strain splits either edge, dipoles and slopes take its mean. The barrier is the saddle's energy over the lowest form's, which needn't lie beside it, and leaves out the defect's formation. The migration dipole is the saddle's less the mean over the lowest form's orientations, and a positive migration volume means that pressure raises the barrier. Under biaxial strain the crystal is a film on the named plane with a free face, and under uniaxial stress a bar along the named direction with free sides, both by linear elasticity.", "notes": ["This charge needn't be the stable one at a given Fermi level.", "Without strain, one such path runs only along one line, or any equivalent one, and the search found none as low that spreads further."], "host_crystal": {"space_group": "Cmc2_1", "a_b_c_Å": {"r²SCAN": [8.885, 5.501, 4.856], "HSE06": [8.887, 5.506, 4.857], "PBEsol": [8.92, 5.517, 4.864]}, "volume_per_atom_Å3": {"r²SCAN": 11.87, "HSE06": 11.88, "PBEsol": 11.97}, "bulk_modulus_GPa": {"r²SCAN": 134, "HSE06": 143, "PBEsol": 123}, "elastic_constants_in_r²SCAN_GPa": {"C11": 322, "C12": 78, "C13": 51, "C22": 245, "C23": 31, "C33": 338, "C44": 144, "C55": 64, "C66": 79}, "band_gap_eV": {"r²SCAN": 5.63, "HSE06": 6.59, "PBEsol": 4.95}, "gap_under_pressure_meV_per_GPa": {"r²SCAN": 66.4, "HSE06": 57.8, "PBEsol": 64.8}}, "lowest_form": {"charge": 1, "net_spin_μB": 0, "structure_in_r²SCAN": {"point_group_within_0.1_Å": "1", "in_words": "One P lies between the sites, with 2 N at 1.96 to 2.06 Å and 1 O at 2.31 Å. The host's other largest moves are O by 0.42 Å.", "nearest_atoms_Å": ["P 0.00 0.00 0.00", "N -1.69 -1.00 -0.11", "N -1.30 1.59 -0.12", "O 0.59 -2.21 0.33", "O 0.63 1.44 -2.33"]}, "Bader_charges_and_volumes_in_r²SCAN": "P +0.48 e and 19.3 Å³; the perfect host's N -2.41 e and 17.5 Å³; the perfect host's O -1.70 e and 17.9 Å³; the perfect host's Si +3.26 e and 3.0 Å³", "elastic_dipole_eV": {"r²SCAN": [1.7, 5.5, 6.5, -2.0, -3.0, 2.1], "HSE06": [1.3, 4.9, 6.2, -2.2, -2.9, 2.1], "PBEsol": [-0.1, 3.5, 4.8, -1.6, -2.9, 2.0]}, "relaxation_volume_Å3": {"r²SCAN": 5.8, "HSE06": 4.9, "PBEsol": 3.8}, "relaxation_volume_with_the_Fermi_level_at_the_conduction_band_Å3": {"r²SCAN": 16.4, "HSE06": 14.2, "PBEsol": 14.2}}, "saddle": {"charge": 1, "net_spin_μB": 0, "structure_in_r²SCAN": {"point_group_within_0.1_Å": "1", "in_words": "One P lies between the sites, with 1 O at 1.97 Å, 1 N at 2.02 Å and 1 Si at 2.30 Å. One O has 2 Si at 1.71 to 1.74 Å and 1 P at 1.97 Å, and lies 0.48 Å from a site of O, which in the perfect crystal has 2 neighbours at a mean 1.62 Å.", "nearest_atoms_Å": ["O 0.25 -0.15 0.94", "P -0.25 0.15 -0.94", "Si 1.85 -0.73 0.88", "Si -1.34 -0.86 0.82", "N -2.05 0.50 -0.09"]}, "Bader_charges_and_volumes_in_r²SCAN": "P +0.41 e and 17.9 Å³; O -1.58 e and 14.4 Å³", "elastic_dipole_eV": {"r²SCAN": [-0.5, 5.6, 4.3, -5.9, 2.4, 3.7], "HSE06": [-1.1, 5.0, 4.1, -6.0, 2.2, 3.6], "PBEsol": [-1.8, 5.8, 5.0, -4.4, 1.7, 3.3]}, "relaxation_volume_Å3": {"r²SCAN": 4.3, "HSE06": 3.5, "PBEsol": 4.6}, "relaxation_volume_with_the_Fermi_level_at_the_conduction_band_Å3": {"r²SCAN": 15.0, "HSE06": 12.8, "PBEsol": 15.0}}, "hop": {"largest_moves_between_its_ends": "P by (0.0, 1.6, 1.5) Å", "barrier_eV": {"r²SCAN": 0.95, "HSE06": 0.97, "PBEsol": 0.83}, "migration_dipole_eV": {"r²SCAN": [-2.2, 0.1, -2.2, -5.9, 2.4, 3.7], "HSE06": [-2.4, 0.1, -2.1, -6.0, 2.2, 3.6], "PBEsol": [-1.7, 2.3, 0.2, -4.4, 1.7, 3.3]}, "migration_volume_Å3": {"r²SCAN": -1.5, "HSE06": -1.4, "PBEsol": 0.7}, "slopes_of_the_barrier": {"meV_per_%_of_biaxial_strain": {"(0 0 1)": {"r²SCAN": 16, "HSE06": 16, "PBEsol": -5}}, "meV_per_%_of_strain_under_uniaxial_stress": {"[1 0 0]": {"r²SCAN": 20, "HSE06": 21, "PBEsol": 24}}}, "classical_rates_with_an_assumed_prefactor_of_1e13_per_s": {"at_400_°C": {"log10_of_hops_per_s": {"r²SCAN": 5.9, "HSE06": 5.7, "PBEsol": 6.8}, "factor_at_1_GPa_of_pressure": {"r²SCAN": 1.2, "HSE06": 1.2, "PBEsol": 0.93}, "range_of_the_methods_in_decades": 1.0}}}, "agreement_of_the_methods": "Each of the defect's volumes and slopes has 3 methods. Of the 7 that aren't close to zero, they differ on the sign of 2 (the migration volume and the biaxial slope for the barrier on (0 0 1)), and their range is a median 23% of the largest size.", "series_in_r²SCAN": {"hydrostatic_pressure": {"volume_change_%": [-1.5, 0.0, 1.5], "pressure_GPa": [1.95, 0.0, -2.08], "lowest_form": {"mean_distance_from_P_to_its_2_nearest_N_Å": [2.014, 2.013, 2.012]}, "saddle": {"mean_distance_from_P_to_its_1_nearest_O_Å": [1.936, 1.97, 1.999]}, "barrier_eV": [0.929, 0.946, 0.964]}, "biaxial_strain_on_(0 0 1)": {"strain_%": [-2.0, -1.0, 0.0, 1.0, 2.0], "stress_GPa": [-6.44, -3.37, 0.0, 3.68, 7.53], "volume_change_per_unit_strain": 1.76, "lowest_form": {"mean_distance_from_P_to_its_2_nearest_N_Å": [2.016, 2.016, 2.013, 2.009, 2.005]}, "saddle": {"mean_distance_from_P_to_its_1_nearest_O_Å": [1.879, 1.938, 1.97, 1.997, 2.005]}, "barrier_eV": [0.9, 0.925, 0.946, 0.954, 0.944]}, "uniaxial_stress_along_[1 0 0]": {"strain_%": [-1.0, 0.0, 1.0], "stress_GPa": [-2.91, 0.0, 2.94], "volume_change_per_unit_strain": 0.57, "lowest_form": {"mean_distance_from_P_to_its_2_nearest_N_Å": [2.037, 2.013, 1.995]}, "saddle": {"mean_distance_from_P_to_its_1_nearest_O_Å": [1.971, 1.97, 1.969]}, "barrier_eV": [0.929, 0.946, 0.969]}}, "run_times": ["r²SCAN relaxation and search for lower states of the perfect supercell, in the DFT code (160 atoms): 101 s on 8 vCPUs (AMD EPYC).", "r²SCAN relaxation and search for lower states, in the DFT code (161 atoms): 760 s on 8 vCPUs (Intel Xeon).", "r²SCAN relaxations and searches for lower states under strain of the perfect supercell, in the DFT code, 3 runs (160 atoms): 156 to 574 s each on 8 vCPUs (AMD EPYC).", "r²SCAN relaxations and searches for lower states under strain, in the DFT code (161 atoms): 1,917 s on 8 vCPUs (Intel Xeon).", "r²SCAN saddle search and search for lower states, in the DFT code (161 atoms): 1,548 s on 8 vCPUs (Intel Xeon).", "r²SCAN saddle searches and searches for lower states under strain, in the DFT code (161 atoms): 1,978 s on 8 vCPUs (AMD EPYC).", "HSE06 relaxation and search for lower states of the perfect supercell, in the DFT code (160 atoms): 24 s on one H200.", "HSE06 relaxation and search for lower states, in the DFT code (161 atoms): 48 s on one H100.", "HSE06 saddle search and search for lower states, in the DFT code (161 atoms): 62 s on one H100.", "PBEsol relaxation and search for lower states of the perfect supercell, in the DFT code (160 atoms): 53 s on 8 vCPUs (AMD EPYC).", "PBEsol relaxation and search for lower states, in the DFT code (161 atoms): 295 s on 8 vCPUs (Intel Xeon).", "PBEsol saddle search and search for lower states, in the DFT code (161 atoms): 1,734 s on 8 vCPUs (Intel Xeon)."]}